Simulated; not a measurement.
{"formula": "K3Li2F6", "space_group": "Fmmm", "property": "orbital make-up of the electronic states", "method": {"name": "r²SCAN, with Löwdin's projections of the states", "program": "our DFT code", "known_error": "In our tests on 61 crystals, our DFT code and VASP agreed within 0.05 eV on a centre and 1 point on a share nine times in ten, but another choice of orbitals often changes a share by 10 to 60% of itself, and typically moves a centre by 0.1 eV, or by 0.3 for an early metal's d and 0.7 for a metal's p."}, "notes": ["Our DFT code projects the states on free atoms' orbitals, made orthogonal by Löwdin's method, and our own script averages over energy, so counts and shares are approximate.", "A shell's centre is the mean energy of the middle 80% of its filled states, over all its element's atoms, and its marks are the means around their 10% and 90% points. Its count includes its share of the bonds, so a formally empty shell has one too.", "What a shell has below the lowest energy that is counted, as in the 2s bands of N, O and F, is left out, so its count can be short.", "Energies are from the Fermi level, and states are counted down to −12 eV, or −17 for K 3p. A shell may have gaps between its marks, so its centre is a mean and needn't be a level. Weight in a distant band can pull a mark far out, and the centre too.", "Densities of states are of both spins, and are converged to about 5%, except beside narrow peaks and in dips. Those at the Fermi level are averaged over about 0.1 eV, so beside a steep edge they take in its tail.", "The empty d shell of K isn't projected on, though those of Ca, Sr and Ba are. So the other atoms' figures take in part of that weight, and can read up to about a fifth higher than they would beside one of those three.", "The rest of the states lies in shells that aren't named, such as most elements' outer s, or in no orbital, as between the atoms. Most metals' empty p shells aren't projected on, so their neighbours' counts and shares take in part of that weight.", "The remaining notes are on the crystal's structure and ground state.", "r²SCAN can give a metal moments that are too large, or that the real one lacks, and can choose the wrong order."], "caution": "The crystal's structure or ground state is in some doubt; see the notes after the results.", "structure": {"cell": {"a": 5.208, "b": 5.624, "c": 21.515}, "sites": [["K", "4a", 0, 0, 0], ["K", "8i", 0, 0, 0.1842], ["Li", "8i", 0, 0, 0.392], ["F", "8i", 0, 0, 0.3067], ["F", "16j", 0.25, 0.25, 0.0858]], "relaxed_in": "r²SCAN", "starting_structure": "a calculated one from the Alexandria database"}, "values": {"filled_shells": {"K 3p": {"electrons_per_atom": 6.0, "centre_eV": -9.47, "lower_mark_eV": -9.7, "upper_mark_eV": -9.3}, "F 2p": {"electrons_per_atom": 5.7, "centre_eV": -1.09, "lower_mark_eV": -2.2, "upper_mark_eV": -0.3}}, "states_at_the_fermi_level_per_eV_per_atom": 0.3, "mean_states_per_eV_per_atom_in_ranges_from_the_fermi_level": {"−1.5 to 0 eV": 1.45, "−0.3 to 0 eV": 1.26, "0 to 0.3 eV": 0.22, "0 to 1.5 eV": 0.062}, "shares_at_the_fermi_level_percent": {"F 2p": 98, "the rest": 2}, "states_at_the_fermi_level_per_eV_per_atom_of_its_element": {"F 2p": 0.55}}, "ground_state": {"method": "r²SCAN", "program": "our DFT code", "energy_above_hull_meV_per_atom": 34, "magnetic_order": "ferromagnetic", "kind_of_order_is_decided_in_this_method": false}, "notes_on_the_results": {"notes": ["Within 1.5 eV of the Fermi level the density of states, per eV and atom and averaged over about 0.1 eV, is highest (2.72) at −0.35 eV. It stays above half of that from −0.62 to −0.18 eV. Within 1.5 eV of the Fermi level it is lowest (0.000) at the upper end of that range.", "The remaining notes are on the crystal's structure and ground state.", "The crystal's relaxation began in space group I4/mmm with 11 atoms in the primitive cell, and didn't keep that symmetry.", "The magnetic order is undecided, since the lowest states are too close to rank with confidence.", "The ground state's Fermi level lies about 0.4 eV below a gap of about 6.9 eV, with 1 hole between them for every 11 atoms. The crystal's carriers and moments are those of holes in its anions' p bands. A functional without exact exchange spreads such holes too far, and so can a hybrid on the same symmetric structure. A real crystal would probably trap them, on single anions or in bonds between two, and not be a magnetic metal."]}, "run_times": {"this_property": ["Our DFT code, r²SCAN single point with density of states (22 atoms, 7×7×7 k-mesh, 1,872-point k-mesh for the density of states, spin-polarised): 3.2 min on 16 vCPUs (Intel Xeon)."]}}